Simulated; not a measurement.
{"title": "Diffusion of N through Mo₂C, as an interstitial", "series": ["Light impurities in Mo₂C, between the sites", "N in conducting carbides, between the sites"], "method": "Plane-wave PAW DFT in VASP 6.6.1, in a neutral periodic cell of the ideal crystal, of fixed size, with no spin–orbit coupling. The supercells have no spin, though PBEsol tested the guest's main structures for a moment. The learned potentials PET-OMat-S 1.0 and PET-MAD-S 1.6 proposed structures and shaped the optimiser's steps, and give none of the values. r²SCAN relaxed them with quicker settings: a coarse 2×2×2 k-mesh, a smearing of 0.2 eV, a cutoff of 400 eV, and softer PAW datasets, some with fewer semicore shells. Those also gave the guest's force constants, by central differences with the host held still. Its final energies are single points at 500 eV, with the recommended or harder datasets, on a 5×5×4 mesh in the coarse mesh's density (Harris's energy), extrapolated from a smearing of 0.1 eV to none. For those each structure was given any symmetry that it had within 0.1 Å, and stretched to those datasets' lattice, which was relaxed at 800 eV. r²SCAN+rVV10, PBEsol and RPBE gave single points at those structures on the coarse mesh, stretched to each one's own lattice (for r²SCAN+rVV10 only to first order, by the pressure), and take r²SCAN's correction for the mesh and its force constants. Each relaxed its own gases and elements.", "search": "Between them the potentials found 42 forms and tried 186 paths. r²SCAN's runs on those that could matter numbered 52 for single points, 3 for relaxations and 6 for searches for saddles. Each new saddle that converged was followed down to its ends. Twenty random cases were searched again, harder and from another seed but with the same potentials. They gave no path that was over 0.02 eV (1%) lower. The guest may push out a host atom that stays near, but the crystal has no other defect. In a real film, grain boundaries are often much faster than the lattice.", "definitions": "A migration barrier is the highest saddle of the lowest path found on which the guest can travel without end in those directions, over its lowest form. Directions are on the conventional cell's three axes. The diffusivity is a lone interstitial's, from harmonic transition-state theory for each hop found, summed over the crystal's network of them. It counts only the guest's own vibrations, and leaves out the host's, tunnelling, recrossing, expansion, melting and changes of phase. The theory fails where a barrier is under a few kT, and an error of 0.1 eV is 0.75 decades at 400 °C. The activation energy and D₀ are those of the tangent to ln D against 1/kT. The permeability is the interstitials' steady flux times a film's thickness, with 1 bar of each named gas on one side and no guest on the other. It assumes a dilute solution, surfaces in equilibrium with the gases, and that no compound of the guest forms, so under a reactive gas it's only a coefficient, to be scaled down to the guest's real activity. A relaxation volume is the defect's swelling of the crystal at a fixed shape: the rise in the cell's pressure times its volume, over the bulk modulus for an even scaling of the perfect crystal. A free crystal's can differ much where the crystal is anisotropic or its atoms shift under pressure, and a small one even in sign. The strain energy is roughly what the even swelling would release, and hasn't been taken off.", "known_errors": "The main method was set against measurements of B, C, N or O in compounds: 1 of its activation energies was off by 8% (0.17 eV too high). That had too few cases for a verdict. Any other quantity here is unchecked. In tests, a still finer mesh moved barriers by up to 0.04 eV (3%) in eight cases, harder datasets at 600 eV by up to 0.01 eV (1%) in six, and a self-consistent density by as much in five. The fine mesh's own correction can be 0.2 eV (about 10%), so the path that the coarse one chose may not be quite the lowest. The cell's size wasn't tested. Relaxation volumes come from the coarse mesh, and were up to 12% off for five interstitials, and probably about 20% for copper's vacancy, though one doubtful test gave 50%. A hop that seemed to lie well under the highest had only one single point, which can miss its top.", "doubts": ["Some of these results are doubtful; see the notes after them."], "host": {"name": "Mo₂C", "structure": "anti-α-PbO₂ type", "space_group": "Pbcn (60)", "r²SCAN lattice constants, Å": [4.728, 6.056, 5.215], "r²SCAN bulk modulus, under a uniform stretch with no relaxation, GPa": 315, "supercell": "144 sites, about 12 Å or more from their images", "formation energy, eV per atom": {"r²SCAN": -0.17, "r²SCAN+rVV10": -0.17, "PBEsol": -0.2, "RPBE": -0.18}, "r²SCAN mean Bader charges, e": {"Mo": 0.77, "C": -1.54}}, "traps": "In r²SCAN, the C vacancy binds this guest by 2.05 eV. In r²SCAN, the Mo vacancy binds this guest by 1.01 eV. That vacancy isn't a plain one: with the guest a host atom leaves its site. With vacancies in equilibrium, r²SCAN has at most about 10^-7 of the guests as interstitials at 400 °C. So a measured diffusivity would be that much lower, unless the guest moves faster with vacancies, which wasn't calculated. Such traps lower the effective diffusivity, but not the steady permeation by interstitials.", "values": {"migration barrier along [0 0 1], eV": {"static": {"r²SCAN": 1.53, "r²SCAN+rVV10": 1.57, "PBEsol": 1.72, "RPBE": 1.49}, "with zero-point energies": {"r²SCAN": 1.51, "r²SCAN+rVV10": 1.56, "PBEsol": 1.7, "RPBE": 1.47}}, "migration barrier in all three dimensions, eV": {"static": {"r²SCAN": 2.43, "r²SCAN+rVV10": 2.52, "PBEsol": 2.82, "RPBE": 2.36}, "with zero-point energies": {"r²SCAN": 2.45, "r²SCAN+rVV10": 2.54, "PBEsol": 2.84, "RPBE": 2.38}}, "agreement": "r²SCAN, r²SCAN+rVV10, PBEsol and RPBE put the lowest static barrier from 1.49 to 1.72 eV, a spread of 15% of r²SCAN's value.", "diffusivity in the fastest direction": {"direction, in r²SCAN at 400 °C": "along [0 0 1]", "log₁₀ D, with D in m²/s": {"100 °C": {"r²SCAN": -26.9, "r²SCAN+rVV10": -27.5, "PBEsol": -29.4, "RPBE": -26.3}, "400 °C": {"r²SCAN": -17.8, "r²SCAN+rVV10": -18.1, "PBEsol": -19.2, "RPBE": -17.5}, "800 °C": {"r²SCAN": -13.6, "r²SCAN+rVV10": -13.8, "PBEsol": -14.5, "RPBE": -13.4}}, "activation energy at 400 °C, eV": {"r²SCAN": 1.51, "r²SCAN+rVV10": 1.55, "PBEsol": 1.69, "RPBE": 1.47}, "log₁₀ D₀ at 400 °C, with D₀ in m²/s": {"r²SCAN": -6.5, "r²SCAN+rVV10": -6.5, "PBEsol": -6.5, "RPBE": -6.5}}, "diffusivity in the slowest direction": {"direction, in r²SCAN at 400 °C": "along [1 0 0]", "log₁₀ D, with D in m²/s": {"100 °C": {"r²SCAN": -39.9, "r²SCAN+rVV10": -41.2, "PBEsol": -45.1, "RPBE": -38.9}, "400 °C": {"r²SCAN": -25.2, "r²SCAN+rVV10": -25.9, "PBEsol": -28.1, "RPBE": -24.7}, "800 °C": {"r²SCAN": -18.4, "r²SCAN+rVV10": -18.9, "PBEsol": -20.2, "RPBE": -18.1}}, "activation energy at 400 °C, eV": {"r²SCAN": 2.43, "r²SCAN+rVV10": 2.53, "PBEsol": 2.82, "RPBE": 2.36}, "log₁₀ D₀ at 400 °C, with D₀ in m²/s": {"r²SCAN": -7.0, "r²SCAN+rVV10": -7.0, "PBEsol": -7.0, "RPBE": -7.0}}, "log₁₀ of the permeability in the fastest direction, in atoms m⁻¹ s⁻¹": {"under N₂": {"100 °C": {"r²SCAN": -11.1, "r²SCAN+rVV10": -9.7, "PBEsol": -9.7, "RPBE": -17.0}, "400 °C": {"r²SCAN": 1.8, "r²SCAN+rVV10": 2.6, "PBEsol": 2.6, "RPBE": -1.4}, "800 °C": {"r²SCAN": 7.9, "r²SCAN+rVV10": 8.4, "PBEsol": 8.4, "RPBE": 5.8}}, "under NH₃ and H₂": {"100 °C": {"r²SCAN": -14.4, "r²SCAN+rVV10": -13.0, "PBEsol": -16.2, "RPBE": -18.1}, "400 °C": {"r²SCAN": 2.6, "r²SCAN+rVV10": 3.3, "PBEsol": 1.6, "RPBE": 0.5}, "800 °C": {"r²SCAN": 10.6, "r²SCAN+rVV10": 11.1, "PBEsol": 10.0, "RPBE": 9.3}}}}, "the lowest form, in r²SCAN": {"form": "The guest is on a site of C, 0.2 Å from its centre. An atom of C (2.6 Å from the guest) lies off the sites, or shares one.", "guest's nearest atoms' distances, Å": {"Mo": [2.05, 2.05, 2.06, 2.18, 2.19, 2.21], "C": [2.56]}, "guest's Bader charge, e": -1.49, "guest's Bader volume, Å³": 8.6, "quanta of the guest's vibrations, meV": [59, 62, 64], "relaxation volume, Å³": 4.8, "strain energy of the fixed cell, eV": 0.01, "atoms around the guest (x y z from it, Å)": "Mo 0.98 1.57 -0.89; Mo 1.03 -1.54 -0.88; Mo 1.04 0.01 1.78; Mo -1.34 0.04 -1.72; Mo -1.35 -1.51 0.84; Mo -1.34 1.51 0.90; C -2.56 0.00 0.01; C -0.20 -1.49 -2.60; C -0.20 -1.49 2.62"}, "the highest saddle for travel along [0 0 1], in r²SCAN": {"on a hop in which": "the guest moves 1.6 Å", "form": "The guest lies 1.48 Å from the nearest site, which is one of Mo.", "guest's nearest atoms' distances, Å": {"Mo": [1.89, 1.91, 2.11, 2.43]}, "guest's Bader charge, e": -1.29, "guest's Bader volume, Å³": 9.2, "quanta of the guest's vibrations across the path, meV": [50, 107], "relaxation volume, Å³": 7.7, "strain energy of the fixed cell, eV": 0.03, "atoms around the guest (x y z from it, Å)": "Mo -1.56 -1.04 0.19; Mo 1.28 1.00 -1.00; Mo 0.97 -0.74 1.73; Mo -1.24 2.09 0.06; Mo 0.97 -2.20 -0.83; C 2.30 0.74 0.92; C -0.13 -2.42 0.95; C -2.57 0.69 0.95; C -0.20 2.28 -1.76; C 2.26 -0.75 -1.74; Mo -1.30 0.69 -2.64; Mo 1.09 2.27 1.81; Mo -1.37 0.74 2.68; C -2.51 -0.77 -1.71"}, "the highest saddle for travel in all three dimensions, in r²SCAN": {"on a hop in which": "an atom of C moves 2.23 Å", "form": "The guest lies 1.69 Å from the nearest site, which is one of Mo. Site with no atom of its own within 0.7 Å: C (1.7 Å from the guest). An atom of C (2.6 Å from the guest) lies off the sites, or shares one.", "guest's nearest atoms' distances, Å": {"Mo": [1.91, 1.93, 1.96, 2.01]}, "guest's Bader charge, e": -1.34, "guest's Bader volume, Å³": 8.8, "quanta of the guest's vibrations, meV": [71, 80, 92], "relaxation volume, Å³": 11.6, "strain energy of the fixed cell, eV": 0.07, "atoms around the guest (x y z from it, Å)": "Mo -1.90 -0.11 0.05; Mo 0.79 1.53 -0.88; Mo 0.64 -0.18 1.84; Mo 0.72 -1.67 -0.86; C 1.91 -0.13 -1.75; C -1.66 1.72 1.07; C 1.91 -1.63 0.91; Mo 3.12 -0.19 -0.02; Mo 0.61 2.83 1.76; C -2.92 -0.14 -1.74; C -0.46 2.90 -1.82; Mo -1.76 1.43 -2.66; C -2.94 -1.66 0.91; Mo -1.69 -1.62 -2.60"}, "path": {"about": "These hops can be repeated without end, with any steps between forms that differ by under 0.35 Å, which are taken to have no barrier and aren't listed. Energies here are r²SCAN's with the quicker settings, which can be 0.1 eV or more off, over form A, which is the lowest. A form with no energy wasn't fully relaxed in DFT, and its shape may be a learned potential's. A is in none of these hops, so the barrier includes their forms' height over it, and reaching them from A may cost more.", "forms": {"A": {"energy, eV": 0.0, "form": "The guest is on a site of C, 0.2 Å from its centre. An atom of C (2.6 Å from the guest) lies off the sites, or shares one.", "guest's nearest atoms' distances, Å": {"Mo": [2.05, 2.05, 2.06, 2.18, 2.19, 2.21], "C": [2.56]}}, "B": {"energy, eV": 0.08, "form": "The guest lies 2.07 Å from the nearest site, which is one of Mo.", "guest's nearest atoms' distances, Å": {"Mo": [2.09, 2.09, 2.1, 2.1, 2.18, 2.18], "C": [2.53, 2.53]}}, "C": {"energy, eV": null, "form": "The guest lies 1.53 Å from the nearest site, which is one of Mo.", "guest's nearest atoms' distances, Å": {"Mo": [1.9, 1.92, 2.03, 2.05], "C": [2.33]}}, "D": {"energy, eV": null, "form": "The guest lies 1.47 Å from the nearest site, which is one of Mo.", "guest's nearest atoms' distances, Å": {"Mo": [1.9, 1.91, 2.07, 2.11], "C": [2.46]}}}, "hops": [{"from": "B", "to": "C", "in which": "the guest moves 1.63 Å", "top, eV": 1.51}, {"from": "D", "to": "B", "in which": "the guest moves 1.6 Å", "top, eV": 1.58}]}, "notes_on_the_results": {"doubts": ["This crystal has empty places, and in the lowest interstitial at least one of its atoms has left its own site, which may take a high barrier. By the quicker settings, the guest in the undisturbed crystal lies about 0.1 eV higher, and would have a higher solution energy, a stronger binding to vacancies and perhaps a lower barrier, by up to that much.", "At a limiting saddle it's mostly the host's atoms that move, so its prefactor assumes a quantum of 20 meV for them."]}, "run_times": ["a perfect crystal, relaxed in r²SCAN in VASP, 4 runs (1 to 12 atoms): 68 to 1,461 s each on 32 vCPUs (AMD EPYC, Intel Xeon).", "a perfect crystal, relaxed in PBEsol in VASP, 3 runs (1 to 12 atoms): 40 to 819 s each on 32 vCPUs (AMD EPYC).", "a perfect crystal, relaxed in RPBE in VASP, 3 runs (1 to 12 atoms): 35 to 902 s each on 32 vCPUs (AMD EPYC, Intel Xeon).", "a perfect crystal, relaxed in r²SCAN+rVV10 in VASP, 3 runs (1 to 12 atoms): 50 to 835 s each on 32 vCPUs (AMD EPYC, Intel Xeon).", "a reference gas, relaxed in r²SCAN in VASP, with its vibrations, 3 runs (2 to 4 atoms): 197 to 542 s each on 16 vCPUs (AMD EPYC).", "a reference gas, relaxed in PBEsol in VASP, with its vibrations, 3 runs (2 to 4 atoms): 131 to 211 s each on 16 vCPUs (AMD EPYC).", "a reference gas, relaxed in RPBE in VASP, with its vibrations, 3 runs (2 to 4 atoms): 90 to 210 s each on 16 vCPUs (AMD EPYC).", "a reference gas, relaxed in r²SCAN+rVV10 in VASP, with its vibrations, 3 runs (2 to 4 atoms): 550 to 1,448 s each on 16 vCPUs (AMD EPYC).", "single points in r²SCAN and r²SCAN+rVV10 in VASP, with Bader charges by critic2, and r²SCAN's levels on the fine mesh, 7 runs (144 to 145 atoms): 6,615 to 24,368 s each on 32 vCPUs (AMD EPYC, Intel Xeon).", "a PBEsol single point in VASP, on the coarse mesh, 7 runs (144 to 145 atoms): 1,080 to 2,383 s each on 16 vCPUs (AMD EPYC, Intel Xeon).", "a RPBE single point in VASP, on the coarse mesh, 7 runs (144 to 145 atoms): 1,718 to 2,695 s each on 16 vCPUs (AMD EPYC, Intel Xeon).", "a search for forms and paths with the learned potential PET-OMat-S 1.0, which only proposes structures (145 atoms): 1,348 s on 8 vCPUs (AMD EPYC).", "a search for forms and paths with the learned potential PET-MAD-S 1.6, which only proposes structures (145 atoms): 1,719 s on 8 vCPUs (AMD EPYC).", "the choice of the next runs, with any further paths from the learned potential PET-OMat-S 1.0, 5 runs: 2 to 4 s each on 4 vCPUs (AMD EPYC, Intel Xeon).", "a r²SCAN single point in VASP, to screen a proposed structure, 52 runs (145 atoms): 1,242 to 2,824 s each on 16 vCPUs (AMD EPYC, Intel Xeon).", "a r²SCAN relaxation in VASP, with the guest's force constants, 3 runs (145 atoms): 3,463 to 5,751 s each on 32 vCPUs (AMD EPYC, Intel Xeon).", "a r²SCAN search for a saddle in VASP, with the guest's force constants and a descent to its ends, 6 runs (145 atoms): 2,985 to 15,325 s each on 32 vCPUs (AMD EPYC, Intel Xeon).", "PBEsol single points in VASP, with and without spin, 2 runs (145 atoms): 3,563 to 3,777 s each on 16 vCPUs (AMD EPYC, Intel Xeon).", "a single point in VASP, with no result as it stopped with an error: 14,701 s on 32 vCPUs (AMD EPYC)."]}